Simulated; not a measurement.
{"formula": "HoWB4", "space_group": "Pbam", "property": "refractive index and optical absorption", "method": {"name": "r²SCAN by independent particles, moved to HSE06's gap, without excitons, local fields, phonons or spin–orbit coupling", "program": "our DFT code"}, "notes": ["If p, d or f levels of W form a band edge, spin–orbit coupling mixes them, which can brighten a weak or forbidden transition, though not one that parity forbids, and can shrink the spread between polarisations. The 4f electrons of Ho are held in the core, so every transition from or to them is missing, and the real crystal can absorb light below these onsets.", "The onsets share the error of HSE06's gap. In our tests on six semiconductors with 4f electrons in the core, HSE06's gap was narrower than the measured one, mostly an edge of absorption, by 0.35 eV on average and by up to 0.6.", "Coordinates of k are in the reciprocal axes of the conventional cell.", "The remaining notes are on the crystal's structure and ground state.", "Ho is calculated as trivalent, with its 4f electrons held in the core, so their moment and levels are left out. Its PAW file is pslibrary's, regenerated with an added f projector that was set by agreement with VASP.", "In an intermetallic compound, boride, carbide or silicide of a transition metal, the gap in r²SCAN can be too wide as well as too narrow.", "The ground state's values with spin–orbit coupling are our DFT code's without it, plus the changes that VASP finds in r²SCAN, since our DFT code can't add it with our PAW files that hold 4f electrons in the core."], "values": {"refractive_index_at_long_wavelengths": 5.36, "electronic_permittivity": 28.7, "refractive_index_at_589_nm": 3.81, "refractive_index_at_589_nm_by_polarisation": {"along a": 3.56, "along b": 4.12, "along c": 3.74}, "birefringence_at_long_wavelengths": 0.443, "birefringence_at_589_nm": 0.565, "abbe_number": null, "onset_of_direct_absorption_at_1_per_μm_eV": 0.59, "onset_above_band_gap_eV": 0.19, "onset_of_direct_absorption_at_10_per_μm_eV": 0.95, "direct_absorption_at_589_nm_per_μm": 56, "efficiency_of_an_ideal_solar_cell_0.5_μm_thick_by_direct_absorption_percent": 9.0}, "structure": {"cell": {"a": 6.009, "b": 11.61, "c": 3.608}, "sites": [["Ho", "4g", 0.1275, 0.1493, 0], ["W", "4g", 0.1303, 0.4159, 0], ["B", "4h", 0.0236, 0.6935, 0.5], ["B", "4h", 0.114, 0.5475, 0.5], ["B", "4h", 0.1335, 0.9681, 0.5], ["B", "4h", 0.213, 0.8136, 0.5]], "relaxed_in": "r²SCAN", "starting_structure": "a calculated one from the Materials Project"}, "ground_state": {"method": "r²SCAN", "program": "our DFT code", "energy_above_hull_meV_per_atom": 0, "magnetic_order_without_4f_moments": "none"}, "notes_on_the_results": {"notes": ["Every transition is moved up by 0.12 eV, which makes the least direct gap 0.55 eV, as in HSE06. The band gap in HSE06 is 0.40 eV, and without phonons nothing is absorbed between the two.", "The transition across r²SCAN's least direct gap, at a point near k = (0.33, 0, 0), is weak: its Kane energy 2|p|²/m is 0.29 eV, as a mean over polarisations (0.86 along a, 0.00 along b and 0.00 along c). The first transition at that point whose mean Kane energy is 1 eV or more lies 0.76 eV higher.", "Some polarisation reaches 1 per μm at 0.56 eV, and at 0.81 eV all of them do, a spread of 0.25 eV. By axis, it is first reached at 0.56 eV along a, 0.61 eV along b and 0.81 eV along c.", "Up to 8 eV, the mean ε₂, smoothed, has a peak of 28 at 1.3 eV.", "Light of 589 nm lies above the direct gap, so the index there is the real part of a complex one, which we haven't tested and which can change fast with the wavelength. The mean index doesn't rise from 656 nm to 486, where it is 4.45 and 3.78, so it has no Abbe number.", "Sunlight (AM1.5G) offers 67.0 mA/cm² above the band gap of 0.40 eV, of which a film 500 nm thick on a mirror, with no reflection at its front, absorbs 62.8 by direct transitions. With only the radiative loss of a perfect absorber with that gap, a film's efficiency would be 9.0%."], "on_the_method": {"known_error": "We have no test with 4f electrons held in the core, and in our tests on 54 other crystals with direct gaps over 1.2 eV, it missed the refractive index measured below the gap by 3% on average."}}, "run_times": {"this_property": ["Our DFT code, HSE06 single point with band energies, 3 runs (24 atoms, 64 k-points): from 4.2 min (bands at 6 k-points) to 6.6 min (bands at 8 k-points) on 16 vCPUs (AMD EPYC), summing to 17 min.", "Our DFT code, r²SCAN single point with independent-particle optics, 2 runs (24 atoms, 150 k-points): 37 s (1 k-point for the optics, 68 empty bands) and 19 min (101 empty bands) on 4 vCPUs (AMD EPYC).", "Together these used 5.7 vCPU-hours."]}}